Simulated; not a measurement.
{"material": "amorphous Sr₀.₈Si₀.₂O₁.₂ on monolayer MoS₂", "family": "amorphous insulators on monolayer channels", "design": {"channel": "MoS2", "host": "Sr", "guest": "Si", "share": 0.2, "nitrogen": 0}, "what": "one cell of amorphous Sr₀.₈Si₀.₂O₁.₂", "formula": "Sr36O54Si9", "method": "Quenched from the melt with the learned potential PET-MAD, which also gave the vibrations, and relaxed with its cell in r²SCAN (our DFT code). The gap with vibrations is from one snapshot, so its difference from the gap at rest is noisy. A gap is at Γ. It passes over one filled level for every 20 anions, and up to as many empty ones that are spread over fewer than ten atoms. Our DFT code is version 0.2.0, and VASP is version 6.6.1, in our patched build r10. PET-MAD gives forces in two ways, as the gradient of its energy and by a quicker direct prediction, which needn't agree with it. This cell was quenched with the gradient, and the glasses in the method's own check against measurements with the direct forces. The optical permittivity is from r²SCAN in VASP.", "check_against_measurements": {"summary": "This method failed its check, against 20 barriers for holes by photoemission on MoS₂ and WS₂ of one or more layers. A change of insulator was 1.31 eV off (root mean square), where 0.5 was allowed and predicting no change gives 1.28. The values were 1.0 eV off, and the worst, one each of TiO₂ and ZnO, 2.5 eV. Three changes of channel on silica were 0.95 eV off, against 0.57. Six conduction edges by internal photoemission were from 0.4 eV too low to 1.4 eV too high. These figures are from before hydrogen was tethered to the anions in the melt. The channel's gap, which the barrier for electrons subtracts, is unchecked, as are the density, the permittivity and the bonds.", "properties": {}}, "caveats": ["By our own rule, a cell is partly crystallised if its cations' strongest Bragg peak is over half a perfect crystal's. Glassy ones have 0.15 to 0.4 of it, and some lie between.", "The hybrid's gaps of these glasses can miss those of real films by about 2 eV either way. Silica's is 9.9 eV against a measured 8.9 (Afanas'ev and Stesmans, 2000)."], "quench_ps": 13.8, "partly_crystallised": false, "density_g_cm3": 4.066, "optical_permittivity_zz": 2.961, "gap_ev": {"r2scan": 3.087, "hse06": 4.043, "dielectric_dependent_pbe0": 5.521, "dielectric_dependent_pbe0_with_vibrations": 5.343}, "cations": {"Si": {"anions_around": 4.0, "median_bond_angstrom": 1.636}, "Sr": {"anions_around": 5.583, "median_bond_angstrom": 2.539}}, "largest_force_left_ev_angstrom": 0.035, "structure_from_learned_potential": {"lattice_angstrom": [[12.161, 0.0, 0.0], [0.0, 12.161, 0.0], [0.0, 0.0, 12.161]], "sites_fractional": [["Sr", 0.1088, 0.1784, 0.8993], ["Sr", 0.608, 0.1018, 0.5927], ["O", 0.6954, 0.2334, 0.9302], ["Si", 0.6997, 0.3333, 0.2753], ["Si", 0.4511, 0.0304, 0.1623], ["O", 0.3871, 0.6461, 0.7117], ["Sr", 0.7996, 0.3876, 0.8384], ["Si", 0.0005, 0.7089, 0.0559], ["O", 0.0495, 0.0889, 0.0671], ["O", 0.0702, 0.5753, 0.4079], ["Sr", 0.4457, 0.5732, 0.528], ["O", 0.5519, 0.9441, 0.1816], ["Sr", 0.4651, 0.5393, 0.1519], ["Si", 0.1027, 0.9499, 0.4157], ["O", 0.802, 0.4164, 0.2949], ["O", 0.4244, 0.3801, 0.0093], ["O", 0.7331, 0.2279, 0.7157], ["Sr", 0.8657, 0.1701, 0.0373], ["O", 0.4785, 0.1409, 0.2355], ["O", 0.2102, 0.3109, 0.0355], ["Sr", 0.4118, 0.0585, 0.8461], ["Sr", 0.4644, 0.8, 0.295], ["Sr", 0.0188, 0.7334, 0.5158], ["O", 0.6648, 0.7762, 0.9272], ["O", 0.837, 0.4592, 0.6459], ["O", 0.5583, 0.9514, 0.4481], ["O", 0.4313, 0.1695, 0.5481], ["O", 0.0831, 0.0573, 0.3358], ["Sr", 0.2027, 0.1605, 0.1852], ["O", 0.3502, 0.7056, 0.1729], ["Sr", 0.9062, 0.4743, 0.456], ["O", 0.6988, 0.5619, 0.8733], ["Si", 0.5461, 0.8492, 0.5351], ["O", 0.8993, 0.7677, 0.1221], ["Si", 0.6947, 0.6734, 0.4336], ["Sr", 0.8101, 0.8913, 0.4236], ["Sr", 0.2924, 0.8473, 0.0521], ["Sr", 0.3673, 0.0568, 0.4065], ["O", 0.8964, 0.8381, 0.7175], ["Sr", 0.4739, 0.4964, 0.8247], ["O", 0.3093, 0.888, 0.8469], ["O", 0.2008, 0.3803, 0.5994], ["Sr", 0.5564, 0.2471, 0.0705], ["Sr", 0.0722, 0.4647, 0.9647], ["Sr", 0.0099, 0.3419, 0.6745], ["Sr", 0.2943, 0.8333, 0.6367], ["O", 0.6032, 0.0741, 0.7987], ["O", 0.499, 0.4193, 0.6455], ["O", 0.327, 0.2331, 0.8696], ["O", 0.1354, 0.7366, 0.669], ["O", 0.8167, 0.9775, 0.245], ["O", 0.9944, 0.9396, 0.4949], ["O", 0.659, 0.7719, 0.5263], ["O", 0.9763, 0.6851, 0.9279], ["O", 0.4388, 0.7798, 0.4956], ["O", 0.0735, 0.1455, 0.7051], ["Sr", 0.6735, 0.3843, 0.5727], ["Si", 0.71, 0.1517, 0.8244], ["O", 0.2671, 0.2312, 0.3564], ["O", 0.0007, 0.295, 0.4693], ["Sr", 0.2008, 0.5529, 0.7119], ["O", 0.2727, 0.4431, 0.8695], ["O", 0.0257, 0.5046, 0.7827], ["O", 0.3651, 0.4959, 0.3546], ["Sr", 0.4499, 0.3153, 0.3667], ["Sr", 0.8982, 0.1684, 0.3689], ["Sr", 0.8298, 0.5955, 0.2146], ["O", 0.8295, 0.6733, 0.435], ["Sr", 0.9168, 0.0417, 0.6557], ["Sr", 0.1708, 0.6645, 0.2586], ["O", 0.1066, 0.7931, 0.0646], ["O", 0.212, 0.9679, 0.4925], ["O", 0.107, 0.8361, 0.3444], ["O", 0.8125, 0.0667, 0.8489], ["O", 0.3376, 0.9758, 0.2104], ["O", 0.5384, 0.8913, 0.6618], ["O", 0.6609, 0.2764, 0.3934], ["Sr", 0.7245, 0.8941, 0.7863], ["Sr", 0.6579, 0.077, 0.3117], ["O", 0.6389, 0.5598, 0.4676], ["O", 0.9559, 0.3059, 0.9266], ["Sr", 0.7136, 0.836, 0.1292], ["O", 0.4361, 0.0643, 0.0355], ["Sr", 0.1864, 0.416, 0.4083], ["O", 0.0264, 0.5941, 0.1225], ["Sr", 0.8768, 0.6284, 0.7594], ["Sr", 0.0672, 0.8288, 0.8231], ["Sr", 0.3553, 0.2955, 0.6736], ["Si", 0.6447, 0.6461, 0.9637], ["O", 0.7432, 0.229, 0.1982], ["O", 0.5896, 0.3847, 0.2172], ["O", 0.5099, 0.6318, 0.9618], ["O", 0.6608, 0.7259, 0.3136], ["Si", 0.3092, 0.3415, 0.9505], ["Sr", 0.1541, 0.1773, 0.5201], ["O", 0.6828, 0.6293, 0.0899], ["Sr", 0.0033, 0.9356, 0.1811], ["Sr", 0.4701, 0.7732, 0.8244], ["O", 0.7815, 0.0675, 0.4971]]}, "structure_after_r2scan": {"lattice_angstrom": [[12.566, 0.206, 0.324], [0.206, 12.338, -0.041], [0.324, -0.041, 11.262]], "sites_fractional": [["Sr", 0.1213, 0.1654, 0.8915], ["Sr", 0.6174, 0.1312, 0.5779], ["O", 0.7006, 0.219, 0.9402], ["Si", 0.6958, 0.3372, 0.2886], ["Si", 0.4745, 0.0327, 0.1481], ["O", 0.3698, 0.6407, 0.7056], ["Sr", 0.8004, 0.3777, 0.8604], ["Si", 0.9721, 0.7089, 0.0864], ["O", 0.1212, 0.0287, 0.0382], ["O", 0.0869, 0.5838, 0.4293], ["Sr", 0.4403, 0.5866, 0.5082], ["O", 0.5838, 0.9556, 0.1452], ["Sr", 0.4496, 0.5363, 0.1397], ["Si", 0.117, 0.9536, 0.4072], ["O", 0.7677, 0.4334, 0.3384], ["O", 0.405, 0.3785, 0.0067], ["O", 0.7653, 0.2041, 0.7154], ["Sr", 0.8605, 0.154, 0.0419], ["O", 0.4943, 0.1386, 0.2358], ["O", 0.2018, 0.3066, 0.054], ["Sr", 0.4204, 0.0506, 0.8087], ["Sr", 0.503, 0.7952, 0.248], ["Sr", 0.0126, 0.749, 0.5369], ["O", 0.6702, 0.7465, 0.8788], ["O", 0.8314, 0.4557, 0.6626], ["O", 0.5643, 0.967, 0.4473], ["O", 0.4212, 0.1324, 0.6007], ["O", 0.1006, 0.0643, 0.3254], ["Sr", 0.2367, 0.1445, 0.1792], ["O", 0.358, 0.7102, 0.1475], ["Sr", 0.9189, 0.4896, 0.4568], ["O", 0.7463, 0.5522, 0.955], ["Si", 0.542, 0.8637, 0.5335], ["O", 0.894, 0.7706, 0.1913], ["Si", 0.7013, 0.6879, 0.4711], ["Sr", 0.8206, 0.8774, 0.3844], ["Sr", 0.2652, 0.8686, 0.0573], ["Sr", 0.3788, 0.0465, 0.4215], ["O", 0.898, 0.8391, 0.7067], ["Sr", 0.4398, 0.4866, 0.8038], ["O", 0.3164, 0.8861, 0.851], ["O", 0.1811, 0.3741, 0.6004], ["Sr", 0.542, 0.2521, 0.0581], ["Sr", 0.0599, 0.4449, 0.9853], ["Sr", 0.0001, 0.3403, 0.6845], ["Sr", 0.2906, 0.8312, 0.6439], ["O", 0.6153, 0.0717, 0.7875], ["O", 0.4831, 0.4067, 0.6055], ["O", 0.3168, 0.2286, 0.8672], ["O", 0.1306, 0.7463, 0.6896], ["O", 0.8371, 0.0065, 0.1946], ["O", 0.9963, 0.9382, 0.4672], ["O", 0.6627, 0.8023, 0.5476], ["O", 0.9152, 0.7442, 0.9642], ["O", 0.4532, 0.7905, 0.474], ["O", 0.0566, 0.1406, 0.7008], ["Sr", 0.6773, 0.41, 0.5628], ["Si", 0.7194, 0.1336, 0.8284], ["O", 0.2863, 0.2268, 0.3674], ["O", 0.0015, 0.3035, 0.4535], ["Sr", 0.1789, 0.5562, 0.707], ["O", 0.2531, 0.4344, 0.8678], ["O", 0.0129, 0.5128, 0.8025], ["O", 0.3577, 0.4976, 0.3362], ["Sr", 0.4499, 0.3212, 0.3714], ["Sr", 0.9074, 0.1667, 0.3612], ["Sr", 0.7779, 0.5905, 0.1969], ["O", 0.8297, 0.6775, 0.484], ["Sr", 0.9092, 0.04, 0.6496], ["Sr", 0.1889, 0.668, 0.2601], ["O", 0.0917, 0.7601, 0.0785], ["O", 0.2077, 0.9733, 0.5015], ["O", 0.1438, 0.848, 0.323], ["O", 0.8045, 0.037, 0.8684], ["O", 0.3742, 0.968, 0.2084], ["O", 0.5069, 0.8909, 0.6717], ["O", 0.6434, 0.2706, 0.405], ["Sr", 0.7128, 0.8849, 0.7419], ["Sr", 0.6718, 0.0785, 0.2953], ["O", 0.6309, 0.5917, 0.5218], ["O", 0.9605, 0.2884, 0.9316], ["Sr", 0.755, 0.8632, 0.0603], ["O", 0.4433, 0.0827, 0.0228], ["Sr", 0.1836, 0.4122, 0.3967], ["O", 0.9753, 0.5809, 0.1186], ["Sr", 0.8648, 0.6338, 0.7841], ["Sr", 0.0444, 0.8451, 0.8431], ["Sr", 0.338, 0.2938, 0.6638], ["Si", 0.6478, 0.6411, 0.9653], ["O", 0.7689, 0.2456, 0.2134], ["O", 0.5958, 0.3854, 0.2139], ["O", 0.5359, 0.5896, 0.9309], ["O", 0.68, 0.7231, 0.3355], ["Si", 0.2945, 0.336, 0.9536], ["Sr", 0.1468, 0.1773, 0.514], ["O", 0.633, 0.6876, 0.1014], ["Sr", 0.0188, 0.9333, 0.1783], ["Sr", 0.4623, 0.7579, 0.8339], ["O", 0.7849, 0.0561, 0.4771]]}, "run_times": ["r²SCAN and HSE06 on the channel in our DFT code, 2 runs (3 to 12 atoms): 8 to 30 s each on 16 vCPUs (AMD EPYC, Intel Xeon).", "melt and quench of the film with PET-MAD, 16 runs (122 atoms): 2,081 to 2,317 s each on 4 vCPUs (AMD EPYC).", "relaxation of the sheet on the film with PET-MAD and D3, 16 runs (158 atoms): 270 to 605 s each on 4 vCPUs (AMD EPYC, Intel Xeon).", "r²SCAN+rVV10 relaxation of the stack in our DFT code, 16 runs (158 atoms): 66 to 121 s each on 16 vCPUs (AMD EPYC, Intel Xeon).", "melt, quench and vibrations of the glass with PET-MAD, on its energy's gradient, 6 runs (99 atoms): 2,998 to 3,094 s each on 4 vCPUs (AMD EPYC).", "r²SCAN relaxation of the glass in our DFT code, 6 runs (99 atoms): 210 to 465 s each on 16 vCPUs (AMD EPYC, Intel Xeon).", "levels of the glass in our DFT code, once with HSE06 and twice with dielectric-dependent PBE0, 6 runs (99 atoms): 215 to 635 s each on 16 vCPUs (AMD EPYC, Intel Xeon)."]}